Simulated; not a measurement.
{"material": "amorphous Si oxynitride with 20% N", "nominal_atomic_percent": {"N": 12.9, "O": 51.61, "Si": 35.48}, "how_its_cells_were_made": "The learned potential PET-MAD-S 1.6 cooled 6 melts of about 99 atoms (starting temperature 4000 to 4400 K) at 87 to 96 K/ps, with its pressure corrected to DFT's, to 45% of their starting temperature, and then to 300 K in a few ps. VASP, in r²SCAN+rVV10 without spin, then relaxed each glass's atoms and volume at 0 K. Springs kept the hot anions from pairing. So fast a quench leaves more disorder than a real glass has, and the composition may really crystallise or unmix.", "cell": "Number 2 of 6. One cell's values scatter about the glass's.", "atoms_in_the_cell": {"N": 14, "O": 53, "Si": 37}, "structure": {"method": "A learned potential's quench, last relaxed in r²SCAN+rVV10 by our DFT code.", "cubic_cell_side_angstrom": 11.461, "positions_angstrom": {"N": [[3.9, 9.04, 2.26], [10.73, 8.26, 1.38], [0.72, 5.42, 7.76], [0.62, 10.34, 2.47], [10.79, 0.88, 2.69], [10.41, 3.34, 7.01], [2.94, 9.3, 5.13], [7.1, 4.3, 0.85], [4.36, 7.18, 3.84], [10.35, 10.75, 0.13], [3.29, 4.64, 7.23], [3.16, 4.15, 9.86], [7.65, 3.1, 6.29], [8.85, 0.93, 6.46]], "O": [[11.2, 8.08, 7.93], [1.26, 3.86, 0.39], [8.34, 5.25, 5.12], [2.37, 7.17, 6.65], [10.6, 10.78, 5.0], [7.26, 5.41, 7.65], [3.92, 8.83, 7.99], [5.77, 5.24, 5.49], [1.44, 0.22, 4.67], [7.57, 1.86, 11.15], [7.29, 1.49, 8.61], [5.84, 2.46, 1.75], [2.2, 0.31, 9.54], [11.33, 10.71, 8.91], [1.33, 3.69, 5.64], [0.01, 5.81, 1.54], [3.32, 10.89, 0.31], [8.07, 10.38, 4.98], [8.51, 2.19, 2.1], [3.9, 2.65, 5.51], [8.19, 7.78, 5.15], [2.86, 6.75, 9.15], [3.99, 4.28, 0.97], [8.39, 8.77, 2.79], [9.69, 2.59, 4.44], [1.81, 10.14, 7.14], [1.9, 9.17, 9.51], [9.98, 6.6, 3.56], [1.8, 8.75, 0.67], [5.55, 4.94, 2.94], [9.84, 4.48, 0.14], [1.52, 2.8, 8.05], [6.27, 7.66, 1.66], [10.44, 6.59, 6.03], [10.84, 3.44, 2.24], [9.02, 10.34, 9.31], [8.31, 8.85, 0.23], [8.44, 3.71, 9.38], [9.65, 6.02, 8.48], [9.75, 1.44, 9.82], [1.53, 7.91, 3.17], [7.92, 5.96, 10.3], [0.98, 0.74, 0.38], [4.09, 2.15, 8.07], [9.56, 9.68, 7.06], [3.17, 2.01, 0.04], [8.71, 6.53, 1.32], [4.04, 8.54, 10.84], [5.9, 1.02, 6.46], [3.55, 0.23, 6.28], [6.15, 9.11, 3.89], [3.32, 4.9, 4.44], [10.32, 8.47, 10.08]], "Si": [[2.41, 10.86, 5.62], [3.04, 8.3, 3.67], [7.71, 9.02, 4.26], [9.28, 10.84, 5.97], [2.92, 3.96, 5.69], [3.33, 9.31, 0.67], [7.33, 1.57, 6.97], [10.9, 6.51, 7.58], [10.3, 6.77, 2.02], [5.28, 8.23, 2.84], [9.93, 9.07, 0.05], [11.38, 11.46, 1.33], [8.36, 5.19, 0.19], [9.92, 2.31, 2.9], [9.25, 6.55, 5.0], [2.89, 8.66, 6.73], [11.3, 4.31, 0.98], [2.87, 3.63, 11.36], [10.05, 11.35, 10.0], [5.47, 4.08, 1.58], [3.04, 3.38, 8.45], [7.18, 4.72, 6.15], [2.35, 5.93, 7.81], [7.33, 2.59, 1.1], [8.26, 2.15, 9.7], [7.82, 8.02, 1.49], [8.32, 5.25, 8.87], [10.16, 9.25, 8.55], [3.26, 8.27, 9.43], [4.78, 5.55, 4.23], [0.08, 11.28, 3.8], [4.4, 1.57, 6.6], [2.45, 0.64, 11.16], [1.51, 10.54, 8.8], [0.52, 3.74, 7.12], [9.35, 2.6, 6.03], [0.82, 8.76, 1.95]]}}, "density": {"method": "The volume that VASP's r²SCAN+rVV10 gave after the learned potential's quench.", "known_error": "It was 4% from the measured density (root mean square) in 45 oxide glasses and dense films.", "g_per_cm3": 2.3}, "thermal_conductivity": {"method": "Calculated by the harmonic theory of Allen and Feldman, in r²SCAN+rVV10 without spin, by our plane-wave PAW DFT code. That relaxed the cell's atoms again at its volume, to 0.003 eV/Å, and found its force constants by perturbation theory, at 500 eV and Γ. They were interpolated to 4×4×4 wavevectors, with the long-ranged forces of the Born charges. A mode's diffusivity sums its couplings to the others by the heat flux, and we gave that sum's delta function a Gaussian's standard deviation of 1.5 meV, which is four spacings of the lower half of the modes. The modes have Bose–Einstein statistics, and the structure is frozen at every temperature. Anharmonicity, the long free paths of sound waves, any electrons' heat and a film's interfaces are left out.", "known_error": "It usually reads low, and it failed its check on films. For about 55 bulk oxide glasses at room temperature, it gave a median 0.8 of the measured value, and 0.65 to 1.1 for eight in ten. About a quarter of those were measured as diffusivities, which we multiplied by our own heat capacities. For 19 oxide and nitride films the median was 0.8 too, but that range was 0.5 to 1.6, and it predicted the changes between one laboratory's films no better than assuming none. In–Zn and In–Ga–Zn oxides read 0.45 to 0.75, and no oxide of Hf or Zr could be checked. Other temperatures are nearly unchecked, and the cold values can be much lower still, as Si₃N₄'s was at 100 K.", "at_300_k_w_per_m_k": 0.92, "along_x_y_and_z_at_300_k_w_per_m_k": [0.849, 0.824, 1.09], "by_temperature_w_per_m_k": {"100 K": 0.42, "150 K": 0.606, "200 K": 0.742, "250 K": 0.843, "300 K": 0.92, "400 K": 1.03, "500 K": 1.09, "600 K": 1.14}}, "dielectric_response": {"method": "Perturbation theory in r²SCAN+rVV10 by our DFT code, on a shifted 2×2×2 mesh, with the ions' part from the harmonic modes at Γ. One soft mode can dominate that part in a cell.", "known_error": "These weren't themselves checked against measurements. In 356 oxide cells both constants were a median 2% above those of a method in VASP, whose static constant erred by about 25% against measured oxides. That one was 1.6 to 1.8 times too high for five of nine films with much La or Zr, and only 0.4 to 0.6 of the four highest measured constants, those of Nb₂O₅, SrTa₂O₆, LaLuO₃ and a bismuth borate.", "electronic_dielectric_constant": 2.4, "static_dielectric_constant": 4.46, "mean_born_charges_e": {"N": -2.01, "O": -1.68, "Si": 3.16}}, "run_times": ["r²SCAN+rVV10 relaxation, perturbation theory with a field and Allen–Feldman sums in our DFT code (104 atoms): 502 s on 16 vCPUs (AMD EPYC)."]}